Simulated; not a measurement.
{"formula": "YPdAl", "space_group": "P-62m", "property": "vacancy", "of": {"defect": "Y vacancy", "ends_as": "Al on Y's site beside a vacancy of Al", "charge": 0}, "method": {"name": "r²SCAN supercell, relaxed in a fixed cell", "program": "dft", "known_error": "In 25 pure metals the vacancy's energy was 0.3 eV from the measured one on average and up to 1.1 eV off; no alloy or metallic compound was checked, and of magnetic compounds only two oxides, whose O vacancies were 0.3 and 0.9 eV too high."}, "notes": ["It is in a supercell of 54 atoms that repeats every 10.9 Å.", "In the compound the chemical potential of Y is at most its element's, and wherever it is lower, the vacancy costs less by as much.", "The remaining notes are on the crystal's structure and ground state.", "A real form can lie above another if it is made at high pressure or temperature. DFT can also misrank two forms, as r²SCAN puts rutile above anatase, and hcp Co above bcc."], "caution": "The crystal's structure or ground state is in some doubt; see the notes after the results.", "structure": {"cell": {"a": 7.082, "c": 4.112}, "sites": [["Y", "3f", 0.4155, 0, 0], ["Pd", "1a", 0, 0, 0], ["Pd", "2d", "1/3", "2/3", 0.5], ["Al", "3g", 0.7661, 0, 0.5]], "relaxed_in": "r²SCAN", "starting_structure": "a calculated one from the Materials Project"}, "values": {"formation_energy_with_its_atom_put_in_its_element_eV": 2.95, "the_same_with_no_atom_moved_eV": 3.48, "element_as": "hcp Y (space group P6_3/mmc, ferromagnetic in r²SCAN, unlike the real metal; the moments lower that metal by about 40 meV per Y atom)", "change_of_net_moment_muB": 0.0}, "ground_state": {"method": "r²SCAN", "program": "dft", "energy_above_hull_meV_per_atom": 15, "magnetic_order": "none"}, "notes_on_the_results": {"notes": ["Relaxing moves the nearest atoms: 5 Pd by up to 0.37 Å inwards; 6 Al by between 2.90 Å inwards and 0.08 Å outwards. That counts only the distance from the site, and the whole move is up to 3.40 Å. One Al atom moves into the empty site and leaves its own, so the defect is an antisite beside a vacancy of Al. The distances that shorten by 0.4 Å or more, to under 3.6 Å, are 1 Al–Pd from 5.80 to 2.64 Å, 2 Al–Pd from 4.96 to 2.74 Å, 2 Al–Y from 5.32 to 3.55 Å, 1 Pd–Pd from 4.09 to 3.33 Å, 2 Al–Al from 4.82 to 3.02 Å and 2 Al–Al from 6.33 to 3.14 Å.", "The final run's finer k-points raised the vacancy's energy by 0.11 eV, which is included. A learned potential (PET-OMat) gave DFT its first guess. It also pushed the atoms around this vacancy to look for other minima, and the lowest that it reached in that way led DFT to a higher form. The potential also relaxed nearby atoms of other elements into the empty site. Only its lowest result was a further starting structure for DFT, with one Al moved in from 3.2 Å away. That led to the lowest form. A form with the site still empty could persist behind a barrier, which wasn't calculated. Such a search can miss a still lower form. Also relaxed: the same site from its first guess, 0.38 eV higher (its largest move is Pd's 0.14 Å); the same site from a pushed guess, 0.73 eV higher (its largest move is Pd's 1.86 Å and its shortest new contact is Pd–Pd at 3.18 Å). Part of that comparison is only on the relaxation's coarser k-points.", "The remaining notes are on the crystal's structure and ground state.", "The crystal lies 15 meV per atom above another structure of this formula, one from the Materials Project in space group Pnma."]}, "run_times": {"this_property": ["The learned potential PET-OMat, relaxations of a supercell with a vacancy (53 atoms, 1 defect position): 30 s on 16 vCPUs (AMD EPYC).", "r²SCAN relaxation in a fixed cell, 2 runs (53 atoms, 3×3×3 k-mesh): 95 s (5 steps) and 97 s (4 steps) on 16 vCPUs (Intel Xeon).", "r²SCAN single point, 7 runs: from 36 s (53 atoms, 3×3×3 k-mesh) to 3.9 min (53 atoms, 3×3×3 k-mesh, spin-polarised) on 16 vCPUs, summing to 16 min.", "r²SCAN single point (9 atoms, 162 k-points): 22 s on 4 vCPUs (Intel Xeon).", "r²SCAN relaxation in a fixed cell, 2 runs (3×3×3 k-mesh): 55 s (53 atoms, 4 steps) and 58 s (54 atoms, 5 steps) on 16 vCPUs (Intel Xeon).", "r²SCAN single point, 3 runs (53 atoms): from 1.8 min to 4.6 min (both of those: 3×3×3 k-mesh, spin-polarised) on 16 vCPUs (Intel Xeon), summing to 8.9 min.", "Together these used 8.1 vCPU-hours.", "Its runs, timed or not, include those on the perfect crystal, but not any shared ones behind its element's energy.", "Besides those, the learned potential PET-OMat, relaxations with an atom of another element moved into the empty site: 11 min on 16 vCPUs (AMD EPYC), for 64 vacancies at once."]}}